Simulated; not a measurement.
{"formula": "Cs3RbAu2P2", "space_group": "Pm", "property": "orbital make-up of the electronic states", "method": {"name": "r²SCAN+rVV10, with Löwdin's projections of the states", "program": "our DFT code", "known_error": "In our tests on 61 crystals, our DFT code and VASP agreed within 0.05 eV on a centre and 1 point on a share nine times in ten, but another choice of orbitals often changes a share by 10 to 60% of itself, and typically moves a centre by 0.1 eV, or by 0.3 for an early metal's d and 0.7 for a metal's p."}, "notes": ["Our DFT code projects the states on free atoms' orbitals, made orthogonal by Löwdin's method, and our own script averages over energy, so counts and shares are approximate.", "A shell's centre is the mean energy of the middle 80% of its filled states, over all its element's atoms, and its marks are the means around their 10% and 90% points. Its count includes its share of the bonds, so a formally empty shell has one too.", "Energies are from the valence-band top, and states are counted down to −12 eV, or −17 for Cs 5p, Rb 4p and P 3p. A shell may have gaps between its marks, so its centre is a mean and needn't be a level. Weight in a distant band can pull a mark far out, and the centre too.", "The shares of the highest filled and the lowest empty state are means over any states that are degenerate with them. Those within 0.3 eV can differ, since a flatter band nearby can outweigh that state.", "The empty d shell of Cs isn't projected on, so the other atoms' shares take in part of that weight.", "These states are calculated without spin–orbit coupling, which would split Au 5d, Cs 5p and Rb 4p."], "caution": "Some of these results are doubtful; see the notes after them.", "values": {"filled_shells": {"Cs 5p": {"electrons_per_atom": 6.0, "centre_eV": -10.04, "lower_mark_eV": -10.7, "upper_mark_eV": -9.4}, "Rb 4p": {"electrons_per_atom": 6.0, "centre_eV": -12.78, "lower_mark_eV": -12.8, "upper_mark_eV": -12.7}, "Au 5d": {"electrons_per_atom": 9.7, "centre_eV": -4.15, "lower_mark_eV": -5.2, "upper_mark_eV": -3.0}, "P 3p": {"electrons_per_atom": 4.5, "centre_eV": -1.89, "lower_mark_eV": -5.0, "upper_mark_eV": -0.4}}, "shares_within_0.3_eV_of_the_valence_band_top_percent": {"P 3p": 70, "Au 5d": 14, "the rest": 17}, "shares_within_0.3_eV_of_the_conduction_band_bottom_percent": {"P 3p": 7, "Au 5d": 1, "the rest": 92}, "shares_of_the_highest_filled_state_percent": {"P 3p": 73, "Au 5d": 14, "the rest": 14}, "shares_of_the_lowest_empty_state_percent": {"P 3p": 7, "the rest": 93}}, "structure": {"cell": {"a": 6.683, "b": 6.459, "c": 6.463, "beta": 109.11}, "sites": [["Cs", "1a", 0, 0, 0], ["Cs", "1a", 0.3375, 0, 0.6488], ["Cs", "1b", 0.6483, 0.5, 0.9298], ["Rb", "1b", 0.3167, 0.5, 0.2767], ["Au", "2c", 0.82, 0.2495, 0.4641], ["P", "1a", 0.5819, 0, 0.2368], ["P", "1b", 0.0652, 0.5, 0.6798]], "relaxed_in": "r²SCAN+rVV10", "starting_structure": "a calculated one from the Open Quantum Materials Database"}, "ground_state": {"method": "r²SCAN+rVV10", "program": "our DFT code", "energy_above_hull_meV_per_atom": 5, "magnetic_order": "none"}, "notes_on_the_results": {"notes": ["The highest energy at which Cs 5p holds most of the states is −9.18 eV, with no empty range between that and the next filled states. The highest energy at which Rb 4p holds most of the states is −12.73 eV, and the next band begins 1.50 eV above that.", "The rest of the states lies in shells that aren't named, such as most elements' outer s, or in no orbital, as between the atoms. At the conduction-band bottom it is so large that the named shells are a poor description. Most metals' empty p shells aren't projected on, so their neighbours' counts and shares take in part of that weight.", "The remaining notes are on the crystal's structure and ground state.", "At its size, the gap in r²SCAN+rVV10 is typically 20 to 40% too narrow, by our tests, and can be under half the real one."]}, "run_times": {"this_property": ["Our DFT code, r²SCAN+rVV10 single point with density of states (8 atoms, 5×5×5 k-mesh, 9×9×9 k-mesh for the density of states): 24 s on 16 vCPUs (AMD EPYC)."]}}